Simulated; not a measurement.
{"formula": "K2Ag2HfS4", "space_group": "C222", "property": "band gap", "method": {"name": "HSE06, without phonons or spin–orbit coupling, but for the values that name the coupling", "program": "dft", "known_error": "In our tests on nine compounds of Cu with an early transition metal, HSE06 was usually too wide, by 0.3 eV on average, and in two such oxides of Ag it was within 0.25."}, "notes": ["The change that spin–orbit coupling makes to the gap is from HSE06 made self-consistent with it.", "Coordinates of k are in the reciprocal axes of the conventional cell."], "structure": {"cell": {"a": 5.972, "b": 13.038, "c": 5.945}, "sites": [["K", "4k", 0.25, 0.25, 0.2642], ["Ag", "2a", 0, 0, 0], ["Ag", "2c", 0.5, 0, 0.5], ["Hf", "2b", 0, 0.5, 0], ["S", "8l", 0.2272, 0.3887, 0.7727]], "relaxed_in": "r²SCAN+rVV10", "starting_structure": "a calculated one, made by putting other elements into a structure from the Materials Project or the Crystallography Open Database and relaxing it with the learned potential PET-OMat"}, "values": {"band_gap_eV": 2.81, "gap_type": "indirect", "valence_top_at": "zone-boundary point k = (0.5, 0.5, 0.5)", "conduction_bottom_at": "Γ", "least_direct_gap_eV": 3.3, "least_direct_gap_at": "Γ", "band_gap_with_spin_orbit_eV": 2.81, "least_direct_gap_with_spin_orbit_eV": 3.28}, "ground_state": {"method": "r²SCAN+rVV10", "program": "dft", "energy_above_hull_meV_per_atom": 44, "band_gap_eV": 2.23, "band_gap_with_spin_orbit_eV": 2.22, "magnetic_order": "none"}, "run_times": {"this_property": ["HSE06 single point with band energies, 2 runs (9 atoms, bands at 2 k-points): 22 s (36 k-points) and 27 s (3×3×3 k-mesh) on 16 vCPUs.", "HSE06+SOC single point with band energies (9 atoms, 3×3×3 k-mesh, bands at 2 k-points): 2.3 min on 16 vCPUs (Intel Xeon).", "Together these used 49 vCPU-minutes."]}}